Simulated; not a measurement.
{"formula": "Re3S4Cl", "space_group": "P2_1/c", "property": "Bader charges", "method": {"name": "r²SCAN, with Bader's analysis of the density", "program": "our DFT code", "known_error": "In our tests on over 100 crystals, our DFT code's and VASP's mean charges of an element differed by 0.01 e in the median, and by about 0.3 e at most, in perchlorates, where our DFT code's match a calculation with all the electrons."}, "notes": ["Sites are numbered by element in the order of the structure's list, and are given only where an element's atoms differ by 0.05 e or more.", "A Bader charge is not an oxidation state: in a salt it's usually smaller, and in an alloy it also counts how the atoms share the space.", "Our own script averages the atoms' charges, and gives any maximum of the density on a bond between two like atoms of a non-metal or metalloid to those atoms.", "The values leave out spin–orbit coupling.", "The remaining notes are on the crystal's structure and ground state.", "The gap in r²SCAN is typically 20 to 30% too narrow, by our tests."], "caution": "The crystal's structure or ground state is in some doubt; see the notes after the results.", "structure": {"cell": {"a": 6.412, "b": 11.429, "c": 11.141, "beta": 113.22}, "sites": [["Re", "4e", 0.0285, 0.0712, 0.1534], ["Re", "4e", 0.0301, 0.1438, 0.9346], ["Re", "4e", 0.3062, 0.5202, 0.5633], ["S", "4e", 0.2315, 0.716, 0.4793], ["S", "4e", 0.2746, 0.0525, 0.8437], ["S", "4e", 0.2839, 0.5854, 0.7611], ["S", "4e", 0.3391, 0.1776, 0.1413], ["Cl", "4e", 0.0824, 0.1547, 0.3685]], "relaxed_in": "r²SCAN", "starting_structure": "a calculated one from the Materials Project"}, "values": {"mean_charges_e": {"Re": 1.02, "S": -0.62, "Cl": -0.56}, "charges_of_unlike_sites_e": {"Re1": 1.04, "Re2": 1.04, "Re3": 0.97, "S1": -0.59, "S2": -0.72, "S3": -0.59, "S4": -0.6}, "mean_basin_volumes_Å3": {"Re": 13.3, "S": 26.2, "Cl": 29.1}}, "ground_state": {"method": "r²SCAN", "program": "our DFT code", "energy_above_hull_meV_per_atom": 0, "magnetic_order": "none"}, "notes_on_the_results": {"notes": ["The basins leave out 7% of the cell, where the density is under 0.001 electrons per bohr³.", "The remaining notes are on the crystal's structure and ground state.", "Learned potentials relaxed some other structures of this formula and put them higher, and DFT didn't calculate them, so one may still be lower."]}, "run_times": {"this_property": ["Our DFT code, r²SCAN single point with Bader charges (32 atoms, 60 k-points): 42 s on 16 vCPUs (AMD EPYC)."]}}